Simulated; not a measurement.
{"material": "amorphous SiO₂/largely crystalline HfO₂ with an oxide layer of 50% Ca and 50% Pb", "family": "dipole layers between amorphous silica and largely crystalline hafnia", "design": {"dopant": "Ca", "codopant": "Pb", "share": 50}, "added_cations_1e14_per_cm2": {"Ca": 3.63, "Pb": 3.63}, "method": "Learned potentials made this structure. NEP89 quenched the two films, and PET-MAD relaxed them, and then, with every mass set to 25 u, melted the middle of the stack at 5000 K, held it at 3200 K for 4.5 ps, cooled it to 1400 K in 9 ps and then to 100 K, and relaxed it. r²SCAN at 500 eV (PAW, Γ point, dipole correction) then relaxed it for up to 12 steps, towards 0.12 eV/Å. Atoms tagged 0 stayed where the potentials put them, and those tagged 2 moved as one body. The undoped stacks' and crystalline oxides' values were calculated beforehand in the DFT code, with the same PAW files. A threshold shift is the vacuum step of a blank, which is the same stack with a layer of HfO₂, less this stack's.", "check_against_measurements": "This method missed its check: for six elements, differences between mean shifts were 0.32 V off, where 0.25 was allowed and predicting no change gives 0.44. That supports a large change's direction, and not its size. The other quantities are unchecked. No measured shift was compared for Ca. No measured shift was compared for Pb.", "limits": "There is no silicon channel, gate metal or fixed charge, and the layer was put at the interface by hand. The potentials have no explicit long-range electrostatics. PET-MAD's energies favour large dipoles more than r²SCAN's do, so it probably exaggerates differences between layers. The slab's free faces can set its gap. The melt's height is fixed by an assumed volume for each oxide, which the added thickness mostly repeats.", "note": "This is one small glass. Its step scatters from glass to glass by 0.6 to 1.2 V, depending on the layer, so only the mean of many is a prediction. A state's shares are as the DFT code divides it among the atoms, and another division would give other shares.", "zero_of_the_shifts": "The blank only adds HfO₂ to HfO₂, which should shift nothing, yet its vacuum step lies 0.26 ± 0.05 V from that of the stack with no layer, for an unknown cause. So the zero of these shifts is unsure by about that much, and those from the blank were mostly more negative than the measured ones.", "threshold_shift_of_all_cells_V": {"mean": -0.841, "standard_error": 0.073, "cells": 128, "mean_from_the_stack_with_no_layer": -0.576}, "r2SCAN": {"vacuum_step_hafnia_less_silica_eV": -1.359, "slab_gap_eV": 3.933, "highest_filled_state_shares": {"O": 0.76, "Si": 0.02, "Hf": 0.02, "Pb": 0.2, "Ca": 0.01}, "lowest_empty_state_shares": {"O": 0.42, "Si": 0.02, "Hf": 0.03, "Pb": 0.51, "Ca": 0.01}, "threshold_shift_V": 0.093, "largest_force_left_eV_per_angstrom": 0.096, "dopants": {"Ca": {"effective_coordination_number": 4.95, "oxygen_bond_angstrom": 2.334, "share_of_its_oxygens_on_Si": 0.37, "share_of_its_oxygens_on_Hf": 0.74}, "Pb": {"effective_coordination_number": 3.49, "oxygen_bond_angstrom": 2.322, "share_of_its_oxygens_on_Si": 0.67, "share_of_its_oxygens_on_Hf": 0.42}}, "Si_O_Si_bridges": 43, "oxygens_on_one_Si": 10, "O_O_bonds": 0}, "structure_from_the_learned_potentials": {"cell_angstrom": [10.5, 10.5, 29.0], "elements": "O O Si O O O O O O Si Si O Si Si Si O O O Si O O O Si O O O Si Si O O Si O O O Si O Si O O Si O O O O O Si O Si O Si Si O O Si Si Si O O O O O Si O O O O Si Si O O O O Hf O O Hf Hf O O Hf O O O Hf O O O O O O O O O Hf O O O Hf Hf O O Hf O Hf O O Hf O Hf O Hf O O O Hf O Hf Hf O O O O O Hf Hf O Hf Hf Hf Hf O O O O O O Hf O O O O Hf O O Pb Ca Ca O O O O O Pb O Pb Pb O O Ca Ca", "tags": "0111101110000010111110111110000101101110001000100110001101101110110101012112212111112221121122221122211112222121211112222211211211111122112222221111111111111111", "positions_angstrom": [[4.499, 5.243, 7.985], [1.815, 2.677, 9.873], [3.807, 1.543, 12.814], [6.546, 0.081, 12.555], [4.179, 8.494, 11.812], [5.368, 9.921, 7.815], [8.195, 6.319, 10.945], [10.29, 0.021, 9.84], [0.064, 5.507, 10.046], [0.792, 3.009, 8.636], [7.914, 2.068, 6.362], [8.447, 5.785, 8.495], [2.76, 0.124, 5.621], [0.438, 2.083, 5.851], [9.27, 6.422, 9.76], [2.792, 8.955, 5.208], [1.428, 4.349, 11.827], [9.907, 7.948, 9.714], [1.378, 5.747, 10.991], [6.295, 7.261, 12.369], [1.556, 9.244, 11.158], [0.823, 3.657, 5.466], [7.478, 6.084, 12.37], [5.954, 1.044, 9.834], [9.276, 10.284, 15.896], [8.191, 1.015, 10.872], [1.427, 2.795, 11.48], [3.788, 9.513, 8.009], [1.086, 4.467, 7.917], [6.609, 2.054, 5.356], [2.963, 7.455, 6.039], [4.727, 4.546, 10.675], [4.731, 3.863, 5.731], [4.936, 2.638, 12.43], [4.235, 5.641, 9.579], [4.02, 1.155, 5.203], [5.088, 4.265, 12.264], [1.136, 6.863, 12.082], [5.157, 6.969, 9.862], [8.201, 5.135, 7.038], [9.337, 1.757, 5.608], [6.716, 5.608, 6.469], [10.486, 1.997, 11.639], [8.079, 3.522, 7.066], [2.84, 0.066, 7.24], [6.01, 0.874, 8.231], [6.716, 4.628, 12.42], [5.057, 2.26, 5.889], [9.622, 5.495, 6.268], [9.661, 1.426, 10.312], [6.741, 0.169, 10.962], [3.342, 8.028, 7.516], [1.396, 0.926, 5.161], [5.08, 5.308, 6.456], [3.123, 9.54, 11.075], [0.376, 0.057, 16.263], [7.493, 1.018, 7.552], [3.654, 0.436, 11.64], [4.32, 5.024, 13.429], [1.676, 6.366, 6.055], [2.677, 5.944, 9.993], [5.569, 7.941, 11.074], [9.796, 2.681, 9.301], [4.261, 6.503, 5.658], [3.513, 9.542, 9.55], [9.618, 9.122, 12.099], [0.707, 5.04, 6.405], [10.466, 9.131, 10.717], [0.707, 1.94, 7.433], [2.321, 2.227, 12.692], [5.08, 1.998, 7.502], [6.525, 9.118, 10.461], [9.12, 4.752, 22.3], [7.105, 2.02, 17.859], [7.296, 9.927, 18.188], [3.868, 2.165, 23.406], [7.368, 2.166, 23.408], [3.52, 2.676, 18.58], [5.617, 6.114, 23.78], [2.323, 7.972, 17.217], [2.111, 0.196, 20.153], [3.573, 8.098, 18.852], [7.289, 1.788, 14.805], [5.331, 8.984, 17.764], [0.364, 8.889, 22.024], [9.121, 3.31, 23.83], [3.868, 8.888, 22.021], [7.386, 4.692, 18.207], [0.862, 7.895, 18.679], [3.872, 6.166, 21.822], [5.242, 3.432, 16.388], [4.216, 8.065, 16.295], [7.362, 8.887, 22.022], [9.113, 10.001, 22.307], [7.366, 6.168, 21.822], [9.114, 0.866, 23.78], [2.173, 5.41, 19.981], [0.19, 6.362, 19.697], [5.616, 10.004, 22.31], [7.373, 3.638, 22.014], [2.117, 3.307, 23.823], [0.279, 1.077, 19.717], [5.614, 4.981, 20.199], [5.535, 3.559, 18.378], [9.125, 4.892, 20.212], [0.368, 6.168, 21.82], [5.621, 4.754, 22.299], [5.617, 0.869, 23.786], [0.365, 7.411, 23.41], [9.173, 10.229, 20.183], [3.867, 7.412, 23.41], [5.971, 7.317, 18.955], [9.112, 8.556, 23.834], [0.125, 5.14, 18.113], [9.244, 3.624, 18.377], [2.116, 6.128, 16.785], [7.389, 6.086, 19.7], [0.366, 2.165, 23.404], [2.116, 6.112, 23.776], [3.87, 3.636, 22.012], [2.116, 0.866, 23.777], [0.364, 0.917, 21.821], [1.102, 1.226, 15.468], [7.297, 0.867, 19.676], [7.363, 7.412, 23.411], [8.899, 7.332, 19.536], [2.094, 4.268, 18.051], [2.116, 9.999, 22.305], [7.504, 0.674, 16.409], [4.1, 6.377, 19.68], [5.551, 10.144, 20.157], [5.673, 2.182, 19.895], [0.774, 2.845, 18.857], [0.252, 0.279, 17.88], [3.874, 0.917, 21.823], [2.116, 8.555, 23.833], [3.964, 0.963, 19.67], [8.951, 2.156, 19.71], [7.364, 0.918, 21.824], [0.368, 3.637, 22.01], [5.613, 8.559, 23.839], [2.12, 4.751, 22.299], [9.117, 6.114, 23.778], [5.619, 3.312, 23.825], [10.332, 7.564, 13.682], [3.503, 1.672, 16.217], [9.378, 8.977, 18.253], [4.149, 0.1, 17.849], [8.492, 6.227, 13.586], [6.182, 9.792, 15.959], [4.099, 5.14, 18.119], [9.293, 3.096, 16.469], [0.478, 3.287, 14.93], [4.028, 0.816, 14.213], [7.221, 3.937, 15.254], [8.702, 0.651, 13.3], [2.286, 3.605, 16.179], [1.182, 9.164, 16.064], [3.89, 5.272, 15.573], [5.121, 9.351, 14.069]]}, "structure_after_r2SCAN": {"cell_angstrom": [10.5, 10.5, 29.0], "elements": "O O Si O O O O O O Si Si O Si Si Si O O O Si O O O Si O O O Si Si O O Si O O O Si O Si O O Si O O O O O Si O Si O Si Si O O Si Si Si O O O O O Si O O O O Si Si O O O O Hf O O Hf Hf O O Hf O O O Hf O O O O O O O O O Hf O O O Hf Hf O O Hf O Hf O O Hf O Hf O Hf O O O Hf O Hf Hf O O O O O Hf Hf O Hf Hf Hf Hf O O O O O O Hf O O O O Hf O O Pb Ca Ca O O O O O Pb O Pb Pb O O Ca Ca", "tags": "0111101110000010111110111110000101101110001000100110001101101110110101012112212111112221121122221122211112222121211112222211211211111122112222221111111111111111", "positions_angstrom": [[4.499, 5.243, 7.985], [1.822, 2.693, 9.866], [3.839, 1.602, 12.79], [6.537, 0.134, 12.564], [4.165, 8.529, 11.826], [5.368, 9.921, 7.815], [8.212, 6.394, 10.921], [10.296, 0.02, 9.849], [0.048, 5.484, 10.018], [0.792, 3.009, 8.636], [7.914, 2.068, 6.362], [8.447, 5.785, 8.495], [2.76, 0.124, 5.621], [0.438, 2.083, 5.851], [9.287, 6.441, 9.735], [2.792, 8.955, 5.208], [1.424, 4.385, 11.808], [9.967, 7.951, 9.685], [1.371, 5.761, 10.937], [6.295, 7.296, 12.362], [1.567, 9.347, 11.219], [0.823, 3.657, 5.466], [7.488, 6.143, 12.334], [5.958, 1.068, 9.829], [9.341, 10.508, 15.916], [8.201, 1.015, 10.868], [1.431, 2.827, 11.467], [3.788, 9.513, 8.009], [1.086, 4.467, 7.917], [6.609, 2.054, 5.356], [2.963, 7.455, 6.039], [4.733, 4.561, 10.642], [4.731, 3.863, 5.731], [4.966, 2.695, 12.414], [4.234, 5.664, 9.564], [4.02, 1.155, 5.203], [5.111, 4.316, 12.227], [1.098, 6.933, 11.964], [5.13, 7.004, 9.871], [8.201, 5.135, 7.038], [9.337, 1.757, 5.608], [6.716, 5.608, 6.469], [10.494, 2.021, 11.635], [8.079, 3.522, 7.066], [2.84, 0.066, 7.24], [6.01, 0.874, 8.231], [6.735, 4.684, 12.366], [5.057, 2.26, 5.889], [9.622, 5.495, 6.268], [9.672, 1.428, 10.314], [6.735, 0.201, 10.971], [3.342, 8.028, 7.516], [1.396, 0.926, 5.161], [5.08, 5.308, 6.456], [3.137, 9.595, 11.083], [0.454, 0.265, 16.231], [7.493, 1.018, 7.552], [3.724, 0.48, 11.624], [4.336, 5.097, 13.369], [1.676, 6.366, 6.055], [2.668, 5.947, 9.948], [5.547, 7.978, 11.083], [9.798, 2.676, 9.295], [4.261, 6.503, 5.658], [3.488, 9.547, 9.548], [9.621, 9.095, 12.085], [0.707, 5.04, 6.405], [10.496, 9.128, 10.72], [0.707, 1.94, 7.433], [2.349, 2.262, 12.654], [5.08, 1.998, 7.502], [6.5, 9.153, 10.472], [9.197, 5.065, 22.26], [7.115, 2.248, 17.807], [7.365, 10.176, 18.168], [3.946, 2.479, 23.365], [7.446, 2.48, 23.367], [3.589, 2.934, 18.534], [5.695, 6.428, 23.74], [2.387, 8.194, 17.139], [2.192, 0.475, 20.124], [3.661, 8.339, 18.759], [7.381, 1.977, 14.75], [5.412, 9.224, 17.706], [0.442, 9.202, 21.984], [9.198, 3.623, 23.789], [3.945, 9.201, 21.981], [7.463, 4.941, 18.167], [0.952, 8.13, 18.618], [3.949, 6.48, 21.782], [5.311, 3.667, 16.341], [4.276, 8.329, 16.201], [7.44, 9.2, 21.982], [9.19, 10.314, 22.267], [7.443, 6.481, 21.782], [9.191, 1.18, 23.739], [2.254, 5.686, 19.931], [0.274, 6.62, 19.648], [5.693, 10.318, 22.27], [7.45, 3.951, 21.973], [2.194, 3.621, 23.783], [0.358, 1.337, 19.672], [5.69, 5.268, 20.154], [5.611, 3.813, 18.334], [9.206, 5.163, 20.166], [0.446, 6.482, 21.78], [5.698, 5.068, 22.258], [5.694, 1.183, 23.746], [0.442, 7.724, 23.37], [9.249, 10.509, 20.135], [3.944, 7.726, 23.37], [6.054, 7.558, 18.864], [9.19, 8.869, 23.794], [0.212, 5.402, 18.059], [9.333, 3.896, 18.337], [2.198, 6.363, 16.708], [7.468, 6.348, 19.652], [0.444, 2.478, 23.364], [2.193, 6.426, 23.736], [3.948, 3.95, 21.972], [2.194, 1.179, 23.737], [0.442, 1.231, 21.78], [1.163, 1.439, 15.431], [7.36, 1.138, 19.633], [7.44, 7.725, 23.371], [8.98, 7.584, 19.486], [2.172, 4.511, 18.004], [2.193, 10.313, 22.265], [7.565, 0.897, 16.381], [4.176, 6.637, 19.622], [5.624, 10.43, 20.132], [5.74, 2.469, 19.871], [0.845, 3.101, 18.818], [0.389, 0.493, 17.851], [3.951, 1.231, 21.782], [2.193, 8.868, 23.792], [4.041, 1.237, 19.629], [9.018, 2.418, 19.636], [7.441, 1.231, 21.783], [0.446, 3.951, 21.97], [5.691, 8.872, 23.799], [2.197, 5.065, 22.258], [9.194, 6.428, 23.738], [5.696, 3.625, 23.785], [10.354, 7.573, 13.638], [3.574, 1.907, 16.176], [9.444, 9.23, 18.222], [4.268, 0.369, 17.811], [8.5, 6.277, 13.555], [6.291, 9.98, 15.91], [4.175, 5.394, 18.066], [9.353, 3.307, 16.447], [0.518, 3.483, 14.889], [4.04, 0.917, 14.212], [7.297, 4.124, 15.215], [8.707, 0.658, 13.296], [2.329, 3.822, 16.15], [1.227, 9.362, 15.972], [3.959, 5.475, 15.512], [5.091, 9.433, 14.132]]}, "run_times": ["melt and quench of 2 cells with the learned potential PET-MAD, 64 runs (160 atoms): 2,418 to 5,605 s each on 4 vCPUs (AMD EPYC, Intel Xeon).", "r²SCAN relaxation, 128 runs (160 atoms): 101 to 1,026 s each on 16 vCPUs (AMD EPYC, Intel Xeon).", "HSE06 single point, 4 runs (160 atoms): 413 to 654 s each on 16 vCPUs (AMD EPYC)."]}